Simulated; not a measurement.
{"property": "capture of carriers at a defect's level", "host": "wurtzite GaN", "formula": "GaN", "space_group": "P6_3mc", "defect": "O on a site of N next to an interstitial H", "symbol": "O_N–H_i", "level": "(+1/0)", "method": "Every value is calculated by DFT, and not measured, in our plane-wave PAW DFT code. Each is under its method's name: the screened hybrid HSE06; DD-r²SCAN, which is r²SCAN with a share of 1/ε∞ = 0.184 of unscreened exact exchange; the middle-range hybrid HISS; or plain r²SCAN, whose gap is too narrow. The cell has 156 sites, on r²SCAN's lattice, with one mean-value k-point and smooth cutoffs centred on 510 eV (HSE06 and HISS) and 540 eV (DD-r²SCAN and r²SCAN). Each charge's start came from a search of many sites, shapes and spins in r²SCAN and HSE06, on an earlier build. HSE06 relaxed those starts. To find two states that a downhill path joins, one charge's structure is then given the other charge and relaxed. Each method relaxed both states at those spins, and followed each along the line through the minima, with closed shells kept unpolarised. Lower electronic states were searched for at both minima's structures, and not at the other points. The points take a looser SCF tolerance than the default, which moved a test's energy by under 0.2 meV. Where the carrier leaves its orbital on the defect, the difference of the two curves is extended as a straight line. Levels have Kumagai and Oba's correction (Phys. Rev. B 89, 195205), and count from that method's own band edges. The ions beyond the cell are added, as a second vibration that a point charge displaces, to the relaxation energies, Huang–Rhys factors, light, barriers and cross-sections. Cross-sections follow Alkauskas, Yan and Van de Walle (Phys. Rev. B 90, 075202), on each method's anharmonic curves. All take HSE06's electron–phonon coupling with the bands within 26 meV of the edge, uncorrected for the cell's charge, and a point charge's Sommerfeld factor at HSE06's harmonic mean mass. That analysis is by our own code. There is no spin–orbit coupling, dispersion term, vibrational entropy or narrowing of the gap by vibrations.", "lab_check": {"result": "This kind missed most of the marks that were set before it was compared with measurements. Only its levels passed. The figures are HSE06's, mostly for Si, Ge and GaN, and no gate oxide or silicon nitride was checked.", "levels": "Passed in HSE06 and DD-r²SCAN, and missed in the other two. 55 of 57 were found, and missed by 0.13 eV on average (10% of the gap), and by up to 0.67. DD-r²SCAN's missed by 0.13, HISS's by 0.18 and r²SCAN's by 0.28. Differences within a host missed by 0.14 eV, which is 90% of their mean size, though those over 0.2 eV had the right sign in 93% of pairs. The only three in oxides (Ga₂O₃ and ZnO) were all about 0.4 eV too shallow (34 to 71% of their depth). HSE06's gaps of GaN and AlN are 8% too narrow, and the other hybrids' 5 to 16% too wide. Oxides' gaps may be further off.", "relaxation_energies": "Missed. 20 were too large by 0.17 eV on average (53% of the measured mean), as an offset and not a factor, and the other hybrids' were larger still. In GaN about 0.07 eV of that comes from how the measured ones are defined. Changes within a host were good to 28%, and those over 0.1 eV had the right sign in 96% of pairs. Ten phonon energies were 37% too low, largely as they leave out the ions beyond the cell.", "light": "Missed. All 16 energies were too low, by 0.45 eV on average (17%; DD-r²SCAN's missed by 12% and HISS's by 11%) and by up to 1.3 in ZnO, though changes over 0.2 eV within a host all had the right sign. Ten widths in GaN were within 11% on average, but their order was unreliable.", "cross_sections": "Missed badly. 30 of 44 got a value. The 16 that release under three times their relaxation energy were off by a median factor of 10, and by up to 10⁵. The other 14 were off by a median factor of about 6,000, and by up to 10¹⁰ or more, nearly all too low, as were all 7 at attractive centres.", "barriers": "Missed. The cross-sections' own had a value for only 11, which missed by 0.02 eV on average, or as much as their size. Of the 16 classical barriers on the curves, 8 were under 0.1 eV, and the rest were 0.12 to 2.3 eV. So a high barrier or a small cross-section here doesn't show that the real capture is slow."}, "known_error": "A random sample, of 69 levels of 25 defects, was repeated in HSE06 in a cell about twice as large, at one k-point. In gaps over 2 eV the levels moved by 0.3% of the gap on average, the relaxation energies by 1.5% of their mean and the barriers by 5% of theirs. In narrower gaps those were 1.3%, 7% and 27%, the last mostly in a few cases. Cross-sections typically moved under twofold, but at worst by over 10⁵ (in Ge). By the later, fuller set of those repeats, about one in nine distances between the minima, and one in seven Huang–Rhys factors, moved by 10% or more. Searching 26 crossings in all coordinates changed their barriers by about 20% of their mean, and lowered 5 by over 0.1 eV. In a small cell, VASP's HSE06 repeated 172 sums of the two relaxation energies to 0.3% of their mean in the wider gaps, and to 0.5% in the narrower. In one more it ended in another electronic state, and was 55% higher. A barrier that rests on an extended curve is rough. Searching 61 defects again, with three times the random moves, found a lower state at 7 of their 183 stable charges (4%).", "definitions": "Q is the mass-weighted distance along the straight line from the higher charge's minimum (x = 0) to the lower's (x = 1). A charge's relaxation energy is its energy at the other's structure above its own minimum. Its phonon energy is from the cell's curvature along Q about that minimum, and its Huang–Rhys factor counts the phonons in its relaxation. A barrier on the curves is the least classical energy at which the two states meet, with the carrier at its band's edge. Tunnelling or a crossing off the line can make a real activation energy far lower, and a repulsive centre's field adds to it. Marcus's is (released − λ)²/4λ, for the mean relaxation energy λ, where the two are within twofold. A capture is inverted if it releases more than the final charge's relaxation energy. Light's energies are vertical ones, between the level and that band's edge. They're given where they lie in the gap and both charges keep the carrier on the defect, and don't show that it glows. A width is at half height, for a Gaussian. It takes one vibration along the line for all those in the cell, and so is narrower than they would give wherever soft and stiff ones both take part. A cross-section is for direct capture by many phonons alone, into one final structure, and is the coefficient over √(3kT/m), with the density-of-states mass. It leaves out capture through excited or hydrogen-like states, other vibrations, Auger capture and light, so a real one can be far larger. The carrier is taken to be in its band, though many oxides trap holes by themselves. A host's atom between the sites, with an empty site beside it, has sometimes just swung aside by about 1 Å, with its bonds whole. A small v is a vacancy.", "notes_with_values_in_HSE06_unless_they_name_another_method": ["Some of these results are doubtful; see the notes after them."], "band_gap_eV": {"HSE06": 3.21, "DD-r²SCAN": 3.69, "HISS": 4.06, "r²SCAN": 2.36}, "level_above_valence_band_eV": {"HSE06": 2.98, "DD-r²SCAN": 3.28, "HISS": 3.45, "r²SCAN": 2.43}, "distance_between_the_minima_u½Å": {"HSE06": 2.46, "DD-r²SCAN": 2.48, "HISS": 2.57, "r²SCAN": 2.28}, "longest_move_of_an_atom_Å": {"HSE06": 0.52, "DD-r²SCAN": 0.52, "HISS": 0.54, "r²SCAN": 0.47}, "part_of_each_relaxation_energy_from_ions_beyond_the_cell_eV": 0.14, "states": [{"charge": 1, "net_spin_μB": 1, "structure_in_HSE06": "One H lies between the sites, with 1 N at 1.04 Å. One O lies on a 4-fold site of N, with 4 Ga at 1.97 to 2.07 Å. Those two atoms are 2.86 Å apart. Of the host's other atoms, these have drawn apart: Ga–N from 1.95 to 2.82 Å.", "relaxation_energy_eV": {"HSE06": 1.0, "DD-r²SCAN": 1.02, "HISS": 1.09, "r²SCAN": 0.88}, "phonon_energy_meV": {"HSE06": 39, "DD-r²SCAN": 40, "HISS": 40, "r²SCAN": 38}, "Huang_Rhys_factor": {"HSE06": 23.0, "DD-r²SCAN": 23.0, "HISS": 25.0, "r²SCAN": 21.0}}, {"charge": 0, "net_spin_μB": 0, "structure_in_HSE06": "One H lies between the sites, with 1 N at 1.04 Å. One O lies 0.74 Å from a 4-fold site of N, with 3 Ga at 1.89 to 1.90 Å. Those two atoms are 3.27 Å apart. Of the host's other atoms, these have drawn apart: Ga–N from 1.95 to 2.79 Å.", "relaxation_is_a_rough_one_from_an_extended_curve_in": "r²SCAN", "relaxation_energy_eV": {"HSE06": 0.59, "DD-r²SCAN": 0.64, "HISS": 0.84, "r²SCAN": 0.46}, "phonon_energy_meV": {"HSE06": 31, "DD-r²SCAN": 32, "HISS": 34, "r²SCAN": 28}, "Huang_Rhys_factor": {"HSE06": 16.0, "DD-r²SCAN": 17.0, "HISS": 22.0, "r²SCAN": 13.0}}], "electron_capture": {"reaction": "O_N–H_i(+1) + e⁻ → O_N–H_i(0)", "centre": "attractive", "energy_released_eV": {"HSE06": 0.23, "DD-r²SCAN": 0.41, "HISS": 0.61, "r²SCAN": -0.07}, "barrier_on_the_curves_eV": {"HSE06": 0.09, "DD-r²SCAN": 0.04, "HISS": 0.03}, "Marcus's_barrier_eV": {"HSE06": 0.1, "DD-r²SCAN": 0.05, "HISS": 0.03, "r²SCAN": 0.2}, "absorbed_light_that_frees_the_carrier_eV": {"HSE06": 1.23, "DD-r²SCAN": 1.44, "HISS": 1.7, "r²SCAN": 0.82}, "doubts_on_the_cross_section": "A value over 2.1e-13 cm² passes what s-wave scattering allows at 300 K, so it only shows that the capture is very fast.", "direct_multiphonon_cross_section_at_300_K_cm²": {"HSE06": 1e-13, "DD-r²SCAN": 1.1e-12, "HISS": 1.3e-12, "r²SCAN": 7.6e-16}, "its_range_among_the_hybrids_in_decades": 1.1, "in_HSE06": {"coupling_eV_per_u½Å": 0.22, "coupling_taken_at": "O_N–H_i(0)", "Sommerfeld_factor_at_300_K": 7.4, "coefficient_at_300_K_cm³_per_s": 2.6e-06, "cross_section_cm²": {"150 K": 5.2e-14, "450 K": 1.4e-13}, "its_activation_energy_near_300_K_eV": 0.02}}, "hole_capture": {"reaction": "O_N–H_i(0) + h⁺ → O_N–H_i(+1)", "centre": "neutral", "energy_released_eV": {"HSE06": 2.98, "DD-r²SCAN": 3.28, "HISS": 3.45, "r²SCAN": 2.43}, "Marcus's_barrier_eV": {"HSE06": 1.51, "DD-r²SCAN": 1.8, "HISS": 1.61, "r²SCAN": 1.16}, "emitted_light_eV": {"HSE06": 1.98, "DD-r²SCAN": 2.25, "HISS": 2.36, "r²SCAN": 1.55}, "its_width_at_0_K_eV": {"HSE06": 0.47, "DD-r²SCAN": 0.47, "HISS": 0.48, "r²SCAN": 0.47}, "direct_multiphonon_cross_section_at_300_K_cm²": {"HSE06": "under 1e-24", "DD-r²SCAN": "under 1e-24", "HISS": "under 1e-24", "r²SCAN": 2e-22}, "in_HSE06": {"coupling_eV_per_u½Å": 0.02, "coupling_taken_at": "O_N–H_i(0)", "Sommerfeld_factor_at_300_K": 1.0}}, "agreement_between_methods": {"the_level_lies": {"in the gap's upper half": "HSE06, DD-r²SCAN and HISS", "outside the gap": "r²SCAN"}, "the_lower_barrier_on_the_curves_is": {"the electron's": "HSE06, DD-r²SCAN, HISS and r²SCAN"}, "the_electron's_capture_is": {"not inverted": "HSE06, DD-r²SCAN, HISS and r²SCAN"}, "the_hole's_capture_is": {"inverted": "HSE06, DD-r²SCAN, HISS and r²SCAN"}, "range_of_λ_among_the_hybrids_as_percent_of_its_mean": 20}, "atoms_in_HSE06": {"orbital_that_takes_the_carrier": "By Löwdin's projections at x = 0.4 and one k-point, which can make like atoms differ, it has 32% on Ga1 (mostly s), 9% on N1 (mostly p), 9% on O1 (mostly p), 7% on N2 (mostly p) and 7% on N3 (mostly p), and 8% on the half of the atoms that is furthest from the defect.", "bonds_and_near_distances_that_change_most_Å_from_+1_to_0": ["Ga1–O1 2.067 → 2.534", "Ga3–O1 1.997 → 1.895", "Ga4–O1 1.999 → 1.898", "Ga2–O1 1.973 → 1.888", "Ga1–N3 1.911 → 1.987", "Ga1–N2 1.912 → 1.985"], "columns": "atom | place at x = 0, in Å from the defect's middle | move to x = 1, in Å | moments at x = 0 and 1, in μB | Bader charges likewise", "nearest_atoms": ["H1 | 0.00 -0.93 1.09 | 0.00 0.08 0.02 | 0.07 0.00 | 0.21 0.27", "O1 | 0.00 0.93 -1.09 | 0.00 0.50 -0.15 | 0.09 0.00 | -1.37 -1.38", "N1 | 0.00 -1.07 2.12 | 0.00 -0.01 0.00 | 0.14 0.00 | -1.50 -1.54", "Ga1 | 0.00 -1.10 -0.71 | 0.01 0.06 0.03 | 0.29 0.00 | 1.30 0.80", "Ga2 | 0.00 0.83 -3.06 | 0.00 0.03 0.03 | 0.01 0.00 | 1.72 1.73", "Ga3 | -1.64 1.72 -0.26 | 0.03 0.01 -0.02 | 0.02 0.00 | 1.72 1.73", "Ga4 | 1.64 1.72 -0.26 | -0.03 0.01 -0.02 | 0.02 0.00 | 1.72 1.73", "Ga5 | 0.00 0.84 2.44 | 0.00 0.00 -0.01 | 0.01 0.00 | 1.70 1.70", "Ga7 | -1.65 -2.02 2.41 | 0.01 -0.01 -0.01 | 0.01 0.00 | 1.70 1.70", "N4 | 1.59 3.52 -0.91 | 0.05 0.05 0.02 | 0.00 0.00 | -1.68 -1.68"]}, "curves_in_HSE06": {"columns": "x | Q in u½Å | the cell's energy in eV above its own minimum, of O_N–H_i(+1) | of O_N–H_i(0). Brackets mark a point that the curve leaves out, as one charge's electrons are changing their state there or before it, and a dash one that wasn't obtained.", "points": ["-1.13 | -2.79 | 2.702 | (3.260)", "-0.91 | -2.24 | 1.470 | (2.036)", "-0.66 | -1.62 | 0.656 | (1.248)", "-0.37 | -0.92 | 0.183 | (0.778)", "0.00 | 0.00 | 0.000 | 0.447", "0.20 | 0.49 | 0.042 | 0.315", "0.40 | 0.98 | 0.156 | 0.196", "0.60 | 1.48 | 0.334 | 0.095", "0.80 | 1.97 | 0.567 | 0.026", "1.00 | 2.46 | 0.853 | 0.000", "1.48 | 3.63 | 1.742 | 0.174", "1.87 | 4.59 | 2.719 | 0.631", "2.25 | 5.54 | 3.946 | 1.425", "2.64 | 6.49 | 5.467 | 2.610"]}, "host_crystal": {"primitive_cell_Å": ["3.1839 0.0000 0.0000", "-1.5920 2.7574 0.0000", "0.0000 0.0000 5.1846"], "supercell_matrix": [[3, -1, 1], [-2, -3, 2], [1, -2, -2]], "nearest_image_Å": 12.6, "means_over_directions_in_r²SCAN": {"optical_permittivity": 5.43, "static_permittivity": 9.95, "mean_longitudinal_optical_phonon_meV": 91}, "masses_of_one_band_and_valley_in_HSE06": {"electron": {"density_of_states": 0.2, "harmonic_mean": 0.2}, "hole": {"density_of_states": 1.4, "harmonic_mean": 0.51}}}, "notes_on_the_results": {"notes_with_values_in_HSE06_unless_they_name_another_method": ["O_N–H_i(+1) is never the lowest charge (a negative U), by at least 0.85 eV: +2 and 0 are equal at 2.10 eV from the valence band's edge.", "This O_N–H_i(0) lies 1.73 eV above the lowest that was found at that charge, and so is metastable. The level between the two charges' lowest states is at 1.25 eV from the valence band's edge.", "In the search for starts this pair at +1 lay above its separated parts at every Fermi level, so there it isn't bound, and would last only while they can't move.", "In r²SCAN the level lies outside the gap, so one of the two charges would give up its carrier to a band."]}, "run_times": ["HSE06 relaxation and search for lower electronic states in our DFT code, 4 runs (157 atoms): 21 to 30 s each on one H100.", "HSE06 in our DFT code: both charges' relaxations, the points of both curves, and the searches for lower electronic states (157 atoms): 202 s on one H100.", "HSE06 relaxation of the perfect supercell, and band edges in the primitive cell, in our DFT code (156 atoms): 16 s on one H200.", "HSE06 electron–phonon couplings with the band edges in our DFT code (157 atoms): 143 s on one H100.", "DD-r²SCAN in our DFT code: both charges' relaxations, the points of both curves, and the searches for lower electronic states (157 atoms): 230 s on one H100.", "DD-r²SCAN relaxation of the perfect supercell, and band edges in the primitive cell, in our DFT code (156 atoms): 14 s on one H200.", "HISS in our DFT code: both charges' relaxations, the points of both curves, and the searches for lower electronic states (157 atoms): 255 s on one H100.", "HISS relaxation of the perfect supercell, and band edges in the primitive cell, in our DFT code (156 atoms): 27 s on one H200.", "r²SCAN in our DFT code: both charges' relaxations, the points of both curves, and the searches for lower electronic states (157 atoms): 851 s on 32 vCPUs (AMD EPYC 9755).", "r²SCAN relaxation of the perfect supercell, and band edges in the primitive cell, in our DFT code (156 atoms): 72 s on 32 vCPUs (Intel Xeon)."]}